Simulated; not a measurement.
{"material": "amorphous Hf₂La₂O₇ on GaN", "family": "amorphous insulators on GaN and silicon carbide", "design": {"channel": "GaN", "host": "Hf", "guest": "La", "share": 0.5, "nitrogen": 0}, "what": "one periodic stack of amorphous Hf₂La₂O₇ and GaN(0001), with two interfaces", "formula": "Ga120Hf18La18H18N120O72", "method": "Quenched from the melt with the learned potential PET-MAD, and partly relaxed in r²SCAN with the channel's inner planes held. The barriers use this stack's line-up, HSE06 edges for the channel, and dielectric-dependent PBE0 edges for the vibrating glass. The channel is two mirrored halves, whose backs are capped with hydrogen and face each other across a gap.", "check_against_measurements": {"summary": "Barriers for holes were compared with 18 photoemission values from three groups, mostly of simple oxides on GaN. A change of insulator within one group's values was 0.63 eV off, against 1.03 eV for predicting no change, but among the metal oxides alone it was hardly better than predicting no change. Barriers for electrons failed the same check (1.6 eV off, no better than no change), and oxynitrides, the interface's own dipole and the other properties are unchecked.", "properties": {"barrier for holes": {"bar": "missed, with an error in a change of 0.63 eV, where 0.5 was allowed and predicting no change gives 1.03", "least_change_taken_as_resolved": "0.65 eV"}}, "failed": {"barrier for electrons": "an error in a change of 1.63 eV, against a bar of 0.50 and 1.60 for predicting no change"}}, "known_limit": "Against 12 measured cases on GaN and SiC, ten of this method's conduction edges were within about 0.8 eV, as often high as low. MgO's was about 3 eV too low, and that of an oxide of Al and Ti 1.5 eV too high. So a change in the barrier for electrons between insulators was no better than predicting none.", "caveats": ["By our own rule, a cell is partly crystallised if its cations' strongest Bragg peak is over half a perfect crystal's. Glassy ones have 0.15 to 0.4 of it, and some lie between.", "The hybrid's gaps of these glasses can miss those of real films by about 2 eV either way. Silica's is 9.9 eV against a measured 8.9 (Afanas'ev and Stesmans, 2000), and MgO's barriers on GaN are 2.3 eV for holes and 0.1 for electrons, against a measured 1.2 and 2.8 (Supardan and colleagues, 2019)."], "against_photoemission": "This very pair wasn't compared. In the check's HfO₂ on GaN, the barrier for holes is 0.31 eV above the median of 2 series of measurements (whose values span 1.3 eV). In the check's La₂O₃ on GaN, the barrier for holes is 0.97 eV below one group's measured value. This design may miss by another amount.", "quench_ps": 13.8, "partly_crystallised": false, "strongest_bragg_peak_of_the_cations": 0.364, "barriers_ev": {"electrons": 1.742, "holes": 0.87}, "r2scan_gap_at_one_k_point_ev": 2.346, "largest_force_left_ev_angstrom": 0.131, "structure_from_learned_potential": {"lattice_angstrom": [[9.567, 5.524, 0.0], [-9.567, 5.524, 0.0], [0.0, 0.0, 45.549]], "sites_fractional": [["Ga", 0.0001, 0.5002, 0.6069], ["Ga", 0.1703, 0.8381, 0.6171], ["Ga", 0.9995, 0.999, 0.6188], ["Ga", 0.1663, 0.3307, 0.6181], ["Ga", 0.3241, 0.6581, 0.614], ["Ga", 0.3342, 0.1663, 0.6174], ["Ga", 0.5008, 0.4975, 0.6164], ["Ga", 0.6762, 0.833, 0.6147], ["Ga", 0.4991, 0.991, 0.6151], ["Ga", 0.662, 0.3259, 0.6146], ["Ga", 0.8318, 0.6643, 0.6169], ["Ga", 0.8336, 0.1661, 0.6165], ["N", 0.164, 0.6705, 0.6004], ["N", 0.3368, 0.0018, 0.6019], ["N", 0.1648, 0.1641, 0.6032], ["N", 0.3312, 0.4937, 0.6021], ["N", 0.4999, 0.8226, 0.6017], ["N", 0.4982, 0.3308, 0.6016], ["N", 0.667, 0.6614, 0.6015], ["N", 0.8383, 0.0031, 0.6018], ["N", 0.6667, 0.1619, 0.6016], ["N", 0.8308, 0.4974, 0.6018], ["N", 0.9984, 0.8321, 0.6035], ["N", 0.0028, 0.3338, 0.6019], ["Ga", 0.1684, 0.6697, 0.5574], ["Ga", 0.3341, 0.0011, 0.5592], ["Ga", 0.1663, 0.1658, 0.5599], ["Ga", 0.3331, 0.4984, 0.5592], ["Ga", 0.5006, 0.8321, 0.5589], ["Ga", 0.4986, 0.3326, 0.559], ["Ga", 0.6662, 0.6656, 0.5589], ["Ga", 0.8347, 0.0004, 0.5591], ["Ga", 0.6667, 0.1656, 0.5589], ["Ga", 0.8309, 0.5001, 0.558], ["Ga", 0.9999, 0.8338, 0.5599], ["Ga", 0.0008, 0.3309, 0.5582], ["N", 0.0, 0.5, 0.5449], ["N", 0.1667, 0.8333, 0.5449], ["N", 0.0, 0.0, 0.5449], ["N", 0.1667, 0.3333, 0.5449], ["N", 0.3333, 0.6667, 0.5449], ["N", 0.3333, 0.1667, 0.5449], ["N", 0.5, 0.5, 0.5449], ["N", 0.6667, 0.8333, 0.5449], ["N", 0.5, 0.0, 0.5449], ["N", 0.6667, 0.3333, 0.5449], ["N", 0.8333, 0.6667, 0.5449], ["N", 0.8333, 0.1667, 0.5449], ["Ga", 0.0, 0.5, 0.5019], ["Ga", 0.1667, 0.8333, 0.5019], ["Ga", 0.0, 0.0, 0.5019], ["Ga", 0.1667, 0.3333, 0.5019], ["Ga", 0.3333, 0.6667, 0.5019], ["Ga", 0.3333, 0.1667, 0.5019], ["Ga", 0.5, 0.5, 0.5019], ["Ga", 0.6667, 0.8333, 0.5019], ["Ga", 0.5, 0.0, 0.5019], ["Ga", 0.6667, 0.3333, 0.5019], ["Ga", 0.8333, 0.6667, 0.5019], ["Ga", 0.8333, 0.1667, 0.5019], ["N", 0.1667, 0.6667, 0.4879], ["N", 0.3333, 1.0, 0.4879], ["N", 0.1667, 0.1667, 0.4879], ["N", 0.3333, 0.5, 0.4879], ["N", 0.5, 0.8333, 0.4879], ["N", 0.5, 0.3333, 0.4879], ["N", 0.6667, 0.6667, 0.4879], ["N", 0.8333, 1.0, 0.4879], ["N", 0.6667, 0.1667, 0.4879], ["N", 0.8333, 0.5, 0.4879], ["N", 0.0, 0.8333, 0.4879], ["N", 1.0, 0.3333, 0.4879], ["Ga", 0.1667, 0.6667, 0.4449], ["Ga", 0.3333, 1.0, 0.4449], ["Ga", 0.1667, 0.1667, 0.4449], ["Ga", 0.3333, 0.5, 0.4449], ["Ga", 0.5, 0.8333, 0.4449], ["Ga", 0.5, 0.3333, 0.4449], ["Ga", 0.6667, 0.6667, 0.4449], ["Ga", 0.8333, 1.0, 0.4449], ["Ga", 0.6667, 0.1667, 0.4449], ["Ga", 0.8333, 0.5, 0.4449], ["Ga", 0.0, 0.8333, 0.4449], ["Ga", 1.0, 0.3333, 0.4449], ["N", 0.0, 0.5, 0.4309], ["N", 0.1667, 0.8333, 0.4309], ["N", 0.0, 0.0, 0.4309], ["N", 0.1667, 0.3333, 0.4309], ["N", 0.3333, 0.6667, 0.4309], ["N", 0.3333, 0.1667, 0.4309], ["N", 0.5, 0.5, 0.4309], ["N", 0.6667, 0.8333, 0.4309], ["N", 0.5, 0.0, 0.4309], ["N", 0.6667, 0.3333, 0.4309], ["N", 0.8333, 0.6667, 0.4309], ["N", 0.8333, 0.1667, 0.4309], ["Ga", 0.0, 0.5, 0.3879], ["Ga", 0.1667, 0.8333, 0.3879], ["Ga", 0.0, 0.0, 0.3879], ["Ga", 0.1667, 0.3333, 0.3879], ["Ga", 0.3333, 0.6667, 0.3879], ["Ga", 0.3333, 0.1667, 0.3879], ["Ga", 0.5, 0.5, 0.3879], ["Ga", 0.6667, 0.8333, 0.3879], ["Ga", 0.5, 0.0, 0.3879], ["Ga", 0.6667, 0.3333, 0.3879], ["Ga", 0.8333, 0.6667, 0.3879], ["Ga", 0.8333, 0.1667, 0.3879], ["N", 0.1667, 0.6667, 0.3739], ["N", 0.3333, 1.0, 0.3739], ["N", 0.1667, 0.1667, 0.3739], ["N", 0.3333, 0.5, 0.3739], ["N", 0.5, 0.8333, 0.3739], ["N", 0.5, 0.3333, 0.3739], ["N", 0.6667, 0.6667, 0.3739], ["N", 0.8333, 1.0, 0.3739], ["N", 0.6667, 0.1667, 0.3739], ["N", 0.8333, 0.5, 0.3739], ["N", 0.0, 0.8333, 0.3739], ["N", 1.0, 0.3333, 0.3739], ["H", 0.3333, 1.0, 0.3515], ["H", 0.1667, 0.1667, 0.3515], ["H", 0.3333, 0.5, 0.3515], ["H", 0.5, 0.8333, 0.3515], ["H", 0.6667, 0.6667, 0.3515], ["H", 0.6667, 0.1667, 0.3515], ["H", 0.8333, 0.5, 0.3515], ["H", 0.0, 0.8333, 0.3515], ["H", 1.0, 0.3333, 0.3515], ["Ga", 0.9881, 0.49, 0.0017], ["Ga", 0.1687, 0.835, 0.0002], ["Ga", 0.0018, 0.9987, 0.9999], ["Ga", 0.1579, 0.3282, 0.9997], ["Ga", 0.3348, 0.6631, 0.9986], ["Ga", 0.3318, 0.1671, 0.9998], ["Ga", 0.506, 0.5028, 0.0021], ["Ga", 0.6705, 0.8316, 0.998], ["Ga", 0.4983, 0.0, 0.9988], ["Ga", 0.6652, 0.3341, 0.0097], ["Ga", 0.8389, 0.6708, 0.0002], ["Ga", 0.8334, 0.1645, 0.0001], ["N", 0.1635, 0.6621, 0.0123], ["N", 0.3341, 0.0008, 0.0142], ["N", 0.166, 0.1661, 0.0141], ["N", 0.3325, 0.4957, 0.0134], ["N", 0.5021, 0.8336, 0.0123], ["N", 0.4972, 0.3318, 0.0156], ["N", 0.6719, 0.6695, 0.0148], ["N", 0.8336, 0.9979, 0.0137], ["N", 0.6654, 0.1657, 0.0143], ["N", 0.83, 0.5031, 0.0162], ["N", 0.0033, 0.834, 0.0148], ["N", 0.9953, 0.3294, 0.0155], ["Ga", 0.167, 0.6666, 0.0563], ["Ga", 0.3335, 0.0002, 0.0569], ["Ga", 0.1663, 0.1665, 0.0568], ["Ga", 0.3325, 0.4994, 0.0566], ["Ga", 0.5007, 0.833, 0.056], ["Ga", 0.4973, 0.3329, 0.0586], ["Ga", 0.668, 0.6681, 0.0572], ["Ga", 0.8334, 0.999, 0.0565], ["Ga", 0.6666, 0.164, 0.0579], ["Ga", 0.835, 0.5028, 0.0588], ["Ga", 0.0008, 0.834, 0.0572], ["Ga", 0.9997, 0.3324, 0.0576], ["N", 0.0, 0.5, 0.0711], ["N", 0.1667, 0.8333, 0.0711], ["N", 0.0, 0.0, 0.0711], ["N", 0.1667, 0.3333, 0.0711], ["N", 0.3333, 0.6667, 0.0711], ["N", 0.3333, 0.1667, 0.0711], ["N", 0.5, 0.5, 0.0711], ["N", 0.6667, 0.8333, 0.0711], ["N", 0.5, 0.0, 0.0711], ["N", 0.6667, 0.3333, 0.0711], ["N", 0.8333, 0.6667, 0.0711], ["N", 0.8333, 0.1667, 0.0711], ["Ga", 0.0, 0.5, 0.114], ["Ga", 0.1667, 0.8333, 0.114], ["Ga", 0.0, 0.0, 0.114], ["Ga", 0.1667, 0.3333, 0.114], ["Ga", 0.3333, 0.6667, 0.114], ["Ga", 0.3333, 0.1667, 0.114], ["Ga", 0.5, 0.5, 0.114], ["Ga", 0.6667, 0.8333, 0.114], ["Ga", 0.5, 0.0, 0.114], ["Ga", 0.6667, 0.3333, 0.114], ["Ga", 0.8333, 0.6667, 0.114], ["Ga", 0.8333, 0.1667, 0.114], ["N", 0.1667, 0.6667, 0.1281], ["N", 0.3333, 1.0, 0.1281], ["N", 0.1667, 0.1667, 0.1281], ["N", 0.3333, 0.5, 0.1281], ["N", 0.5, 0.8333, 0.1281], ["N", 0.5, 0.3333, 0.1281], ["N", 0.6667, 0.6667, 0.1281], ["N", 0.8333, 1.0, 0.1281], ["N", 0.6667, 0.1667, 0.1281], ["N", 0.8333, 0.5, 0.1281], ["N", 0.0, 0.8333, 0.1281], ["N", 1.0, 0.3333, 0.1281], ["Ga", 0.1667, 0.6667, 0.1711], ["Ga", 0.3333, 1.0, 0.1711], ["Ga", 0.1667, 0.1667, 0.1711], ["Ga", 0.3333, 0.5, 0.1711], ["Ga", 0.5, 0.8333, 0.1711], ["Ga", 0.5, 0.3333, 0.1711], ["Ga", 0.6667, 0.6667, 0.1711], ["Ga", 0.8333, 1.0, 0.1711], ["Ga", 0.6667, 0.1667, 0.1711], ["Ga", 0.8333, 0.5, 0.1711], ["Ga", 0.0, 0.8333, 0.1711], ["Ga", 1.0, 0.3333, 0.1711], ["N", 0.0, 0.5, 0.1851], ["N", 0.1667, 0.8333, 0.1851], ["N", 0.0, 0.0, 0.1851], ["N", 0.1667, 0.3333, 0.1851], ["N", 0.3333, 0.6667, 0.1851], ["N", 0.3333, 0.1667, 0.1851], ["N", 0.5, 0.5, 0.1851], ["N", 0.6667, 0.8333, 0.1851], ["N", 0.5, 0.0, 0.1851], ["N", 0.6667, 0.3333, 0.1851], ["N", 0.8333, 0.6667, 0.1851], ["N", 0.8333, 0.1667, 0.1851], ["Ga", 0.0, 0.5, 0.2281], ["Ga", 0.1667, 0.8333, 0.2281], ["Ga", 0.0, 0.0, 0.2281], ["Ga", 0.1667, 0.3333, 0.2281], ["Ga", 0.3333, 0.6667, 0.2281], ["Ga", 0.3333, 0.1667, 0.2281], ["Ga", 0.5, 0.5, 0.2281], ["Ga", 0.6667, 0.8333, 0.2281], ["Ga", 0.5, 0.0, 0.2281], ["Ga", 0.6667, 0.3333, 0.2281], ["Ga", 0.8333, 0.6667, 0.2281], ["Ga", 0.8333, 0.1667, 0.2281], ["N", 0.1667, 0.6667, 0.2421], ["N", 0.3333, 1.0, 0.2421], ["N", 0.1667, 0.1667, 0.2421], ["N", 0.3333, 0.5, 0.2421], ["N", 0.5, 0.8333, 0.2421], ["N", 0.5, 0.3333, 0.2421], ["N", 0.6667, 0.6667, 0.2421], ["N", 0.8333, 1.0, 0.2421], ["N", 0.6667, 0.1667, 0.2421], ["N", 0.8333, 0.5, 0.2421], ["N", 0.0, 0.8333, 0.2421], ["N", 1.0, 0.3333, 0.2421], ["H", 0.3333, 1.0, 0.2645], ["H", 0.1667, 0.1667, 0.2645], ["H", 0.3333, 0.5, 0.2645], ["H", 0.5, 0.8333, 0.2645], ["H", 0.6667, 0.6667, 0.2645], ["H", 0.6667, 0.1667, 0.2645], ["H", 0.8333, 0.5, 0.2645], ["H", 0.0, 0.8333, 0.2645], ["H", 1.0, 0.3333, 0.2645], ["O", 0.4919, 0.013, 0.9586], ["La", 0.1133, 0.5303, 0.6896], ["O", 0.678, 0.8097, 0.9576], ["O", 0.1755, 0.8504, 0.9592], ["O", 0.7386, 0.7872, 0.7631], ["O", 0.3239, 0.8586, 0.9106], ["O", 0.4695, 0.8106, 0.8697], ["La", 0.5514, 0.5709, 0.7409], ["Hf", 0.274, 0.3445, 0.8019], ["O", 0.8505, 0.437, 0.7016], ["La", 0.2018, 0.9744, 0.8096], ["La", 0.6537, 0.7905, 0.8056], ["Hf", 0.5599, 0.3462, 0.881], ["O", 0.9257, 0.4523, 0.9638], ["O", 0.2166, 0.597, 0.8489], ["O", 0.5323, 0.6295, 0.9093], ["O", 0.908, 0.4924, 0.7849], ["O", 0.6615, 0.7761, 0.7092], ["O", 0.3626, 0.5218, 0.7065], ["O", 0.025, 0.8375, 0.7037], ["O", 0.8754, 0.1098, 0.7648], ["Hf", 0.9711, 0.1597, 0.6864], ["O", 0.1391, 0.4264, 0.7931], ["La", 0.696, 0.4463, 0.8113], ["O", 0.3336, 0.6489, 0.9583], ["O", 0.0645, 0.2195, 0.8918], ["O", 0.3528, 0.0503, 0.7143], ["La", 0.1149, 0.5909, 0.9356], ["Hf", 0.7071, 0.474, 0.6842], ["O", 0.1505, 0.6743, 0.7265], ["Hf", 0.8404, 0.8117, 0.6868], ["O", 0.802, 0.6879, 0.8154], ["O", 0.7822, 0.1171, 0.71], ["O", 0.6858, 0.4676, 0.9134], ["O", 0.5615, 0.8731, 0.7709], ["O", 0.086, 0.9491, 0.7616], ["O", 0.3706, 0.3274, 0.8885], ["Hf", 0.6883, 0.642, 0.9344], ["La", 0.3589, 0.8647, 0.7501], ["Hf", 0.0889, 0.5676, 0.8098], ["Hf", 0.2594, 0.7859, 0.8689], ["O", 0.6562, 0.3222, 0.6546], ["O", 0.858, 0.1865, 0.6559], ["O", 0.6297, 0.2477, 0.8537], ["O", 0.524, 0.905, 0.7143], ["O", 0.0894, 0.1471, 0.7961], ["O", 0.4458, 0.5419, 0.8085], ["O", 0.1757, 0.1698, 0.7071], ["La", 0.4921, 0.7518, 0.6753], ["O", 0.1765, 0.0261, 0.9095], ["O", 0.0515, 0.7215, 0.9014], ["Hf", 0.0728, 0.1115, 0.7505], ["O", 0.8658, 0.6865, 0.9594], ["O", 0.7149, 0.8309, 0.6542], ["O", 0.3212, 0.2211, 0.8308], ["Hf", 0.0254, 0.8482, 0.9318], ["O", 0.7072, 0.018, 0.8335], ["Hf", 0.4506, 0.2162, 0.7471], ["La", 0.3267, 0.4021, 0.9354], ["O", 0.1584, 0.3212, 0.6597], ["O", 0.8199, 0.6465, 0.658], ["O", 0.5404, 0.5053, 0.9626], ["O", 0.5113, 0.3661, 0.7082], ["La", 0.9758, 0.7126, 0.7473], ["O", 0.9532, 0.3966, 0.8392], ["O", 0.0918, 0.7387, 0.8407], ["La", 0.5966, 0.1247, 0.6877], ["O", 0.8484, 0.814, 0.9095], ["O", 0.2397, 0.5223, 0.901], ["O", 0.3717, 0.9687, 0.8496], ["O", 0.5082, 0.9587, 0.6538], ["O", 0.0424, 0.3197, 0.7152], ["La", 0.9077, 0.075, 0.9272], ["O", 0.3234, 0.1766, 0.6582], ["O", 0.0016, 0.9986, 0.661], ["O", 0.6862, 0.0579, 0.9], ["Hf", 0.1944, 0.0, 0.6847], ["O", 0.2739, 0.6288, 0.6528], ["La", 0.9029, 0.7402, 0.8614], ["O", 0.6225, 0.206, 0.7398], ["Hf", 0.7086, 0.9391, 0.7372], ["O", 0.052, 0.9844, 0.8507], ["O", 0.4978, 0.4916, 0.6571], ["Hf", 0.3362, 0.3538, 0.6834], ["O", 0.1714, 0.3247, 0.8444], ["Hf", 0.5848, 0.0417, 0.8617], ["La", 0.8602, 0.313, 0.7432], ["O", 0.349, 0.185, 0.9599], ["O", 0.178, 0.7474, 0.7865], ["Hf", 0.3513, 0.0401, 0.933], ["O", 0.2907, 0.2744, 0.7605], ["O", 0.0035, 0.9865, 0.9596], ["O", 0.6226, 0.5147, 0.8561], ["O", 0.5063, 0.1721, 0.9077], ["Hf", 0.0756, 0.4028, 0.8737], ["La", 0.9257, 0.1918, 0.8142], ["La", 0.5119, 0.8304, 0.9259], ["O", 0.7667, 0.6273, 0.7155], ["Hf", 0.1902, 0.1678, 0.8677], ["O", 0.574, 0.4024, 0.7696], ["La", 0.4256, 0.5716, 0.8625], ["La", 0.7435, 0.2809, 0.9321], ["O", 0.3859, 0.0665, 0.777], ["O", 0.1909, 0.8654, 0.6562], ["O", 0.9451, 0.3897, 0.9052], ["O", 0.8047, 0.1437, 0.9605], ["O", 0.9123, 0.9908, 0.717], ["O", 0.1282, 0.3153, 0.96]]}, "structure_after_r2scan": {"lattice_angstrom": [[9.567, 5.524, 0.0], [-9.567, 5.524, 0.0], [0.0, 0.0, 45.549]], "sites_fractional": [["Ga", 0.0022, 0.5007, 0.6082], ["Ga", 0.1724, 0.8392, 0.6169], ["Ga", 0.0018, 0.9994, 0.6189], ["Ga", 0.169, 0.332, 0.6187], ["Ga", 0.3265, 0.6592, 0.6146], ["Ga", 0.3366, 0.1667, 0.6172], ["Ga", 0.5, 0.4988, 0.6151], ["Ga", 0.6796, 0.8331, 0.6148], ["Ga", 0.4999, 0.9893, 0.6151], ["Ga", 0.6649, 0.3281, 0.6163], ["Ga", 0.8321, 0.6621, 0.618], ["Ga", 0.8351, 0.1653, 0.6168], ["N", 0.1659, 0.6709, 0.6007], ["N", 0.3396, 0.0028, 0.6015], ["N", 0.1671, 0.1649, 0.6033], ["N", 0.3299, 0.494, 0.6013], ["N", 0.5026, 0.822, 0.6014], ["N", 0.5018, 0.3322, 0.6019], ["N", 0.6699, 0.6615, 0.6013], ["N", 0.8405, 0.0033, 0.6016], ["N", 0.668, 0.1631, 0.6023], ["N", 0.8326, 0.4973, 0.6022], ["N", 0.9986, 0.831, 0.6038], ["N", 0.004, 0.3337, 0.6023], ["Ga", 0.1684, 0.6696, 0.5579], ["Ga", 0.3346, 0.0014, 0.5592], ["Ga", 0.1665, 0.1661, 0.5602], ["Ga", 0.3325, 0.4984, 0.5591], ["Ga", 0.5008, 0.8318, 0.559], ["Ga", 0.4995, 0.3326, 0.5594], ["Ga", 0.667, 0.6658, 0.559], ["Ga", 0.835, 0.0005, 0.5592], ["Ga", 0.6667, 0.166, 0.5595], ["Ga", 0.8311, 0.5001, 0.5586], ["Ga", 0.9995, 0.8335, 0.5603], ["Ga", 0.001, 0.3312, 0.5587], ["N", 0.0, 0.5, 0.5449], ["N", 0.1667, 0.8333, 0.5449], ["N", 0.0, 0.0, 0.5449], ["N", 0.1667, 0.3333, 0.5449], ["N", 0.3333, 0.6667, 0.5449], ["N", 0.3333, 0.1667, 0.5449], ["N", 0.5, 0.5, 0.5449], ["N", 0.6667, 0.8333, 0.5449], ["N", 0.5, 0.0, 0.5449], ["N", 0.6667, 0.3333, 0.5449], ["N", 0.8333, 0.6667, 0.5449], ["N", 0.8333, 0.1667, 0.5449], ["Ga", 0.0, 0.5, 0.5019], ["Ga", 0.1667, 0.8333, 0.5019], ["Ga", 0.0, 0.0, 0.5019], ["Ga", 0.1667, 0.3333, 0.5019], ["Ga", 0.3333, 0.6667, 0.5019], ["Ga", 0.3333, 0.1667, 0.5019], ["Ga", 0.5, 0.5, 0.5019], ["Ga", 0.6667, 0.8333, 0.5019], ["Ga", 0.5, 0.0, 0.5019], ["Ga", 0.6667, 0.3333, 0.5019], ["Ga", 0.8333, 0.6667, 0.5019], ["Ga", 0.8333, 0.1667, 0.5019], ["N", 0.1667, 0.6667, 0.4879], ["N", 0.3333, 1.0, 0.4879], ["N", 0.1667, 0.1667, 0.4879], ["N", 0.3333, 0.5, 0.4879], ["N", 0.5, 0.8333, 0.4879], ["N", 0.5, 0.3333, 0.4879], ["N", 0.6667, 0.6667, 0.4879], ["N", 0.8333, 1.0, 0.4879], ["N", 0.6667, 0.1667, 0.4879], ["N", 0.8333, 0.5, 0.4879], ["N", 0.0, 0.8333, 0.4879], ["N", 1.0, 0.3333, 0.4879], ["Ga", 0.1667, 0.6667, 0.4449], ["Ga", 0.3333, 1.0, 0.4449], ["Ga", 0.1667, 0.1667, 0.4449], ["Ga", 0.3333, 0.5, 0.4449], ["Ga", 0.5, 0.8333, 0.4449], ["Ga", 0.5, 0.3333, 0.4449], ["Ga", 0.6667, 0.6667, 0.4449], ["Ga", 0.8333, 1.0, 0.4449], ["Ga", 0.6667, 0.1667, 0.4449], ["Ga", 0.8333, 0.5, 0.4449], ["Ga", 0.0, 0.8333, 0.4449], ["Ga", 1.0, 0.3333, 0.4449], ["N", 0.0, 0.5, 0.4309], ["N", 0.1667, 0.8333, 0.4309], ["N", 0.0, 0.0, 0.4309], ["N", 0.1667, 0.3333, 0.4309], ["N", 0.3333, 0.6667, 0.4309], ["N", 0.3333, 0.1667, 0.4309], ["N", 0.5, 0.5, 0.4309], ["N", 0.6667, 0.8333, 0.4309], ["N", 0.5, 0.0, 0.4309], ["N", 0.6667, 0.3333, 0.4309], ["N", 0.8333, 0.6667, 0.4309], ["N", 0.8333, 0.1667, 0.4309], ["Ga", 0.0, 0.5, 0.3879], ["Ga", 0.1667, 0.8333, 0.3879], ["Ga", 0.0, 0.0, 0.3879], ["Ga", 0.1667, 0.3333, 0.3879], ["Ga", 0.3333, 0.6667, 0.3879], ["Ga", 0.3333, 0.1667, 0.3879], ["Ga", 0.5, 0.5, 0.3879], ["Ga", 0.6667, 0.8333, 0.3879], ["Ga", 0.5, 0.0, 0.3879], ["Ga", 0.6667, 0.3333, 0.3879], ["Ga", 0.8333, 0.6667, 0.3879], ["Ga", 0.8333, 0.1667, 0.3879], ["N", 0.1667, 0.6667, 0.3739], ["N", 0.3333, 1.0, 0.3739], ["N", 0.1667, 0.1667, 0.3739], ["N", 0.3333, 0.5, 0.3739], ["N", 0.5, 0.8333, 0.3739], ["N", 0.5, 0.3333, 0.3739], ["N", 0.6667, 0.6667, 0.3739], ["N", 0.8333, 1.0, 0.3739], ["N", 0.6667, 0.1667, 0.3739], ["N", 0.8333, 0.5, 0.3739], ["N", 0.0, 0.8333, 0.3739], ["N", 1.0, 0.3333, 0.3739], ["H", 0.3333, 1.0, 0.3515], ["H", 0.1667, 0.1667, 0.3515], ["H", 0.3333, 0.5, 0.3515], ["H", 0.5, 0.8333, 0.3515], ["H", 0.6667, 0.6667, 0.3515], ["H", 0.6667, 0.1667, 0.3515], ["H", 0.8333, 0.5, 0.3515], ["H", 0.0, 0.8333, 0.3515], ["H", 1.0, 0.3333, 0.3515], ["Ga", 0.9894, 0.4942, 0.0001], ["Ga", 0.1677, 0.8386, 0.9995], ["Ga", 0.9998, 0.0026, 0.0009], ["Ga", 0.1559, 0.3288, 0.9991], ["Ga", 0.3335, 0.6664, 0.9975], ["Ga", 0.3303, 0.1695, 0.9993], ["Ga", 0.5056, 0.5056, 0.0014], ["Ga", 0.6681, 0.8344, 0.9981], ["Ga", 0.4956, 0.0023, 0.9979], ["Ga", 0.6647, 0.3363, 0.0089], ["Ga", 0.8371, 0.6739, 0.0004], ["Ga", 0.8307, 0.1677, 0.9995], ["N", 0.1634, 0.6659, 0.012], ["N", 0.3328, 0.0035, 0.014], ["N", 0.1658, 0.1691, 0.0145], ["N", 0.3311, 0.4981, 0.0127], ["N", 0.4996, 0.8361, 0.0122], ["N", 0.4969, 0.3346, 0.0151], ["N", 0.6703, 0.6719, 0.0148], ["N", 0.8312, 0.0013, 0.0138], ["N", 0.6626, 0.1667, 0.0141], ["N", 0.8303, 0.5052, 0.0156], ["N", 0.0028, 0.837, 0.0148], ["N", 0.9944, 0.3326, 0.0149], ["Ga", 0.1669, 0.667, 0.0558], ["Ga", 0.3334, 0.0004, 0.0565], ["Ga", 0.1665, 0.1672, 0.0568], ["Ga", 0.3321, 0.4996, 0.056], ["Ga", 0.5001, 0.8334, 0.0557], ["Ga", 0.4971, 0.3332, 0.0581], ["Ga", 0.6677, 0.6683, 0.0571], ["Ga", 0.8327, 0.9995, 0.0565], ["Ga", 0.6661, 0.164, 0.0576], ["Ga", 0.8352, 0.503, 0.0583], ["Ga", 0.001, 0.8343, 0.0571], ["Ga", 0.9996, 0.3329, 0.057], ["N", 0.0, 0.5, 0.0711], ["N", 0.1667, 0.8333, 0.0711], ["N", 0.0, 0.0, 0.0711], ["N", 0.1667, 0.3333, 0.0711], ["N", 0.3333, 0.6667, 0.0711], ["N", 0.3333, 0.1667, 0.0711], ["N", 0.5, 0.5, 0.0711], ["N", 0.6667, 0.8333, 0.0711], ["N", 0.5, 0.0, 0.0711], ["N", 0.6667, 0.3333, 0.0711], ["N", 0.8333, 0.6667, 0.0711], ["N", 0.8333, 0.1667, 0.0711], ["Ga", 0.0, 0.5, 0.114], ["Ga", 0.1667, 0.8333, 0.114], ["Ga", 0.0, 0.0, 0.114], ["Ga", 0.1667, 0.3333, 0.114], ["Ga", 0.3333, 0.6667, 0.114], ["Ga", 0.3333, 0.1667, 0.114], ["Ga", 0.5, 0.5, 0.114], ["Ga", 0.6667, 0.8333, 0.114], ["Ga", 0.5, 0.0, 0.114], ["Ga", 0.6667, 0.3333, 0.114], ["Ga", 0.8333, 0.6667, 0.114], ["Ga", 0.8333, 0.1667, 0.114], ["N", 0.1667, 0.6667, 0.1281], ["N", 0.3333, 1.0, 0.1281], ["N", 0.1667, 0.1667, 0.1281], ["N", 0.3333, 0.5, 0.1281], ["N", 0.5, 0.8333, 0.1281], ["N", 0.5, 0.3333, 0.1281], ["N", 0.6667, 0.6667, 0.1281], ["N", 0.8333, 1.0, 0.1281], ["N", 0.6667, 0.1667, 0.1281], ["N", 0.8333, 0.5, 0.1281], ["N", 0.0, 0.8333, 0.1281], ["N", 1.0, 0.3333, 0.1281], ["Ga", 0.1667, 0.6667, 0.1711], ["Ga", 0.3333, 1.0, 0.1711], ["Ga", 0.1667, 0.1667, 0.1711], ["Ga", 0.3333, 0.5, 0.1711], ["Ga", 0.5, 0.8333, 0.1711], ["Ga", 0.5, 0.3333, 0.1711], ["Ga", 0.6667, 0.6667, 0.1711], ["Ga", 0.8333, 1.0, 0.1711], ["Ga", 0.6667, 0.1667, 0.1711], ["Ga", 0.8333, 0.5, 0.1711], ["Ga", 0.0, 0.8333, 0.1711], ["Ga", 1.0, 0.3333, 0.1711], ["N", 0.0, 0.5, 0.1851], ["N", 0.1667, 0.8333, 0.1851], ["N", 0.0, 0.0, 0.1851], ["N", 0.1667, 0.3333, 0.1851], ["N", 0.3333, 0.6667, 0.1851], ["N", 0.3333, 0.1667, 0.1851], ["N", 0.5, 0.5, 0.1851], ["N", 0.6667, 0.8333, 0.1851], ["N", 0.5, 0.0, 0.1851], ["N", 0.6667, 0.3333, 0.1851], ["N", 0.8333, 0.6667, 0.1851], ["N", 0.8333, 0.1667, 0.1851], ["Ga", 0.0, 0.5, 0.2281], ["Ga", 0.1667, 0.8333, 0.2281], ["Ga", 0.0, 0.0, 0.2281], ["Ga", 0.1667, 0.3333, 0.2281], ["Ga", 0.3333, 0.6667, 0.2281], ["Ga", 0.3333, 0.1667, 0.2281], ["Ga", 0.5, 0.5, 0.2281], ["Ga", 0.6667, 0.8333, 0.2281], ["Ga", 0.5, 0.0, 0.2281], ["Ga", 0.6667, 0.3333, 0.2281], ["Ga", 0.8333, 0.6667, 0.2281], ["Ga", 0.8333, 0.1667, 0.2281], ["N", 0.1667, 0.6667, 0.2421], ["N", 0.3333, 1.0, 0.2421], ["N", 0.1667, 0.1667, 0.2421], ["N", 0.3333, 0.5, 0.2421], ["N", 0.5, 0.8333, 0.2421], ["N", 0.5, 0.3333, 0.2421], ["N", 0.6667, 0.6667, 0.2421], ["N", 0.8333, 1.0, 0.2421], ["N", 0.6667, 0.1667, 0.2421], ["N", 0.8333, 0.5, 0.2421], ["N", 0.0, 0.8333, 0.2421], ["N", 1.0, 0.3333, 0.2421], ["H", 0.3333, 1.0, 0.2645], ["H", 0.1667, 0.1667, 0.2645], ["H", 0.3333, 0.5, 0.2645], ["H", 0.5, 0.8333, 0.2645], ["H", 0.6667, 0.6667, 0.2645], ["H", 0.6667, 0.1667, 0.2645], ["H", 0.8333, 0.5, 0.2645], ["H", 0.0, 0.8333, 0.2645], ["H", 1.0, 0.3333, 0.2645], ["O", 0.4822, 0.0132, 0.9576], ["La", 0.1506, 0.536, 0.6949], ["O", 0.6701, 0.8155, 0.9579], ["O", 0.1727, 0.8578, 0.9584], ["O", 0.7543, 0.7912, 0.7637], ["O", 0.3204, 0.8689, 0.9069], ["O", 0.4969, 0.8323, 0.8684], ["La", 0.5638, 0.5741, 0.7423], ["Hf", 0.3063, 0.3618, 0.8003], ["O", 0.9038, 0.4601, 0.7025], ["La", 0.2324, 0.0046, 0.8082], ["La", 0.6745, 0.803, 0.8061], ["Hf", 0.5634, 0.3622, 0.8801], ["O", 0.9345, 0.4683, 0.9618], ["O", 0.2184, 0.6212, 0.8455], ["O", 0.5344, 0.6452, 0.909], ["O", 0.9342, 0.507, 0.7809], ["O", 0.6775, 0.7766, 0.7093], ["O", 0.3701, 0.5265, 0.7069], ["O", 0.0413, 0.8419, 0.7025], ["O", 0.899, 0.1102, 0.7662], ["Hf", 0.9824, 0.1591, 0.6862], ["O", 0.1661, 0.4313, 0.7878], ["La", 0.7307, 0.4655, 0.8127], ["O", 0.3327, 0.6563, 0.9572], ["O", 0.0754, 0.2477, 0.8901], ["O", 0.3787, 0.0625, 0.7137], ["La", 0.1188, 0.6177, 0.9322], ["Hf", 0.7418, 0.474, 0.6892], ["O", 0.1839, 0.6952, 0.7291], ["Hf", 0.8546, 0.8116, 0.6869], ["O", 0.834, 0.7012, 0.8172], ["O", 0.7995, 0.1216, 0.7115], ["O", 0.685, 0.4811, 0.9128], ["O", 0.5879, 0.8917, 0.772], ["O", 0.1182, 0.9679, 0.7592], ["O", 0.377, 0.3499, 0.8897], ["Hf", 0.6877, 0.6537, 0.9338], ["La", 0.3833, 0.881, 0.7517], ["Hf", 0.1116, 0.5617, 0.8044], ["Hf", 0.2981, 0.8201, 0.864], ["O", 0.6739, 0.3323, 0.6564], ["O", 0.8565, 0.1749, 0.6564], ["O", 0.6572, 0.2756, 0.8555], ["O", 0.5431, 0.9079, 0.7152], ["O", 0.1331, 0.1646, 0.7935], ["O", 0.466, 0.5638, 0.805], ["O", 0.1929, 0.172, 0.7059], ["La", 0.5049, 0.749, 0.6757], ["O", 0.1708, 0.0381, 0.9073], ["O", 0.0187, 0.7241, 0.9048], ["Hf", 0.0965, 0.1285, 0.7486], ["O", 0.8608, 0.6981, 0.9601], ["O", 0.7244, 0.8272, 0.6537], ["O", 0.3427, 0.238, 0.8331], ["Hf", 0.0172, 0.8608, 0.9335], ["O", 0.7322, 0.0362, 0.8325], ["Hf", 0.4772, 0.2354, 0.7454], ["La", 0.3271, 0.4298, 0.9347], ["O", 0.1619, 0.3221, 0.6602], ["O", 0.8253, 0.6394, 0.6593], ["O", 0.5384, 0.5141, 0.9618], ["O", 0.5278, 0.386, 0.7071], ["La", 0.9998, 0.7256, 0.7478], ["O", 0.9707, 0.4019, 0.8339], ["O", 0.1395, 0.8341, 0.8469], ["La", 0.6173, 0.1215, 0.6861], ["O", 0.845, 0.8383, 0.9108], ["O", 0.2484, 0.5488, 0.8982], ["O", 0.4198, 0.9991, 0.8441], ["O", 0.5129, 0.9517, 0.6532], ["O", 0.0623, 0.308, 0.7184], ["La", 0.9261, 0.1061, 0.9278], ["O", 0.3354, 0.1843, 0.6577], ["O", 0.0085, 0.0015, 0.6606], ["O", 0.7028, 0.0807, 0.9001], ["Hf", 0.2143, 0.0068, 0.6855], ["O", 0.2803, 0.6331, 0.6533], ["La", 0.9299, 0.7912, 0.8626], ["O", 0.6589, 0.2585, 0.731], ["Hf", 0.7276, 0.9409, 0.7377], ["O", 0.0371, 0.0345, 0.8472], ["O", 0.482, 0.5023, 0.6547], ["Hf", 0.3517, 0.3604, 0.6832], ["O", 0.2022, 0.356, 0.8433], ["Hf", 0.617, 0.0697, 0.8599], ["La", 0.8814, 0.3134, 0.7449], ["O", 0.3443, 0.1867, 0.9596], ["O", 0.2005, 0.7607, 0.79], ["Hf", 0.3497, 0.0508, 0.9314], ["O", 0.3276, 0.3015, 0.758], ["O", 0.0019, 0.0008, 0.9609], ["O", 0.6201, 0.5268, 0.8546], ["O", 0.5054, 0.185, 0.9071], ["Hf", 0.0861, 0.4249, 0.8712], ["La", 0.9595, 0.1817, 0.8164], ["La", 0.5222, 0.8504, 0.9246], ["O", 0.7883, 0.6322, 0.7173], ["Hf", 0.2008, 0.1887, 0.8684], ["O", 0.6, 0.4134, 0.7713], ["La", 0.4356, 0.5846, 0.8615], ["La", 0.7531, 0.3014, 0.929], ["O", 0.4244, 0.0912, 0.7758], ["O", 0.2053, 0.8785, 0.6551], ["O", 0.9529, 0.4136, 0.9015], ["O", 0.8023, 0.1578, 0.9601], ["O", 0.9285, 0.9931, 0.7167], ["O", 0.1247, 0.3124, 0.9593]]}, "definitions": "The barrier for holes is the channel's valence edge less the insulator's, and that for electrons is the insulator's conduction edge less the channel's. By our own rule, the glass's valence edge passes over one filled level for every 20 anions, which in oxides usually puts it 0.2 to 0.7 eV under the highest, and with nitrogen can put it further. Its conduction edge passes over up to as many empty levels that are spread over fewer than ten atoms.", "run_times": ["r²SCAN and HSE06 on the channel's crystal (4 atoms): 11 s on 16 vCPUs (Intel Xeon).", "melt, quench and vibrations of the glass with PET-MAD, 6 runs (99 atoms): 818 to 2,254 s each on 4 vCPUs (AMD EPYC, Intel Xeon).", "r²SCAN relaxation of the glass in the DFT code, 6 runs (99 atoms): 129 to 934 s each on 16 vCPUs (AMD EPYC, Intel Xeon).", "levels of the glass in the DFT code, once with HSE06 and twice with dielectric-dependent PBE0, 6 runs (99 atoms): 466 to 1,230 s each on 16 vCPUs (AMD EPYC, Intel Xeon).", "melt and quench of the insulator on the channel with PET-MAD, 10 runs (276 atoms): 660 to 1,220 s each on 16 vCPUs (AMD EPYC, Intel Xeon).", "r²SCAN relaxation of the stack in the DFT code, 10 runs (366 atoms): 418 to 2,090 s each on 16 vCPUs (AMD EPYC, Intel Xeon)."]}